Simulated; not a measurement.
{"fragment": "CO2", "formula": "CO2", "covered_by": "CO*, 4 in the cell, or 4.3 a nm²", "face": "NiAl(110)", "about": "Part of a network of reactions for the thermal atomic layer deposition of NiAl on itself. The slab was cut from the crystal at rev-vdW-DF2's lattice (a = 2.881 Å), and is 6.2 Å thick, with its lowest 50% of atoms held and Al and Ni outermost. In rev-vdW-DF2 it had the lowest surface energy of 8 endings of 5 low-index faces that aren't polar, each in its smallest cell, at chemical potentials midway between those of the film's equilibria with its two neighbouring solids. In rev-vdW-DF2's tests of this slab with Cl, CO and an adatom, a finer k-mesh than the energies' moved an energy of adsorption by up to 0.02 eV (1.2%), a wider cell (where the site was the same) by 0.01 eV (1.1%), and more held layers by 0.04 eV (2.9%), where the percentages are of those energies' mean size.", "method": "Plane-wave PAW DFT in our DFT code. rev-vdW-DF2 made the structures and vibrations, from starts that learned potentials proposed, and r²SCAN+rVV10, optB88-vdW and RPBE are single points on those structures. optB88-vdW is close kin to rev-vdW-DF2, so their agreement shows little. RPBE has no dispersion, so it binds large fragments too weakly, to the slab and to each other. A star marks what is adsorbed. Energies are electronic, with no zero-point energy unless they say so. PET-MAD ran with D3 dispersion. The slab is Al32Ni32, with its lowest 32 atoms held, in a cell of 0.94 nm² by 22.5 Å, with a dipole correction. Its k-mesh is 2×2 shifted for structures and 3×3 for energies, which are extrapolated from a Gaussian smearing of 0.2 eV. Each energy had a search for lower electronic states. rev-vdW-DF2's also tested for a magnet, and the other methods have spin only where it found one. In a bond or a structure the slab's atoms are marked (s) and the layer's (l), and z is from the slab's highest atom under the layer alone. Atoms count as bonded within 1.22 times the sum of their covalent radii plus 0.1 Å, and hollows of different stacking aren't told apart. Wavenumbers are with the slab held still, so by the reduced mass the stretch of a bond to one of its atoms is too low, by up to about half where that atom is much the lighter. The layer is held still too, so the stretch of a heavy atom's bond to one of its light atoms can be several times too low. The layer's copies are spectators, and whatever the equation names is added to them. Every structure has that same count, which stay whole on the slab but are arranged anew, and its energy is taken against the layer alone, as its own search arranged it, which needn't be the lowest way. What is added can squeeze the spectators into the rest of a small cell, which can cost more than on a wide face at this coverage. Only a metal atom that is added, bare or in a complex, may bond to spectators, and not if one of its ligands is their like. Any other bond to one counts as another species, and so as another step. Whether such a layer would form, or last at a process's temperature, isn't tested here.", "the_layer_alone_in_rev-vdW-DF2": {"copies_by_their_bonds": {"C to 1 Ni": 4}}, "known_errors": ["Against 9 binding energies of H, O and small molecules on Ru, Rh and Ir, derived from measurements, the mean absolute error was 0.33 eV (29% of the mean size) in rev-vdW-DF2, 0.49 (43%) in r²SCAN+rVV10, 0.33 (29%) in optB88-vdW and 0.29 (25%) in RPBE. In rev-vdW-DF2, all of them were too strong. RPBE's error is mostly that of NH₃ and two alkanes, which it binds too weakly or not at all. In rev-vdW-DF2, 7 differences between them of over 0.2 eV (0.61 on average) were 25% off, and 100% had the right sign. So rev-vdW-DF2 missed our pass mark (0.2 eV and 25%, with differences under 50% off and 85% right in sign). Trends between faces are barely tested. No measured case had a halogen, a precursor or a large ligand, or was on Mo or a compound.", "That check is of clean faces. Among spectators only two values were checked, water's binding among O on Ru and CO's barrier to burning among O on Rh (with 0.44 of a layer, against the measured 0.5), and the mean absolute error was 0.18 eV (20% of the mean size) in rev-vdW-DF2, 0.33 (37%) in r²SCAN+rVV10, 0.18 (21%) in optB88-vdW and 0.27 (30%) in RPBE. These are too few for a pass.", "A lower arrangement may exist. A fragment that is no step's reactant has seldom had such a start.", "Of 161 random states and tops on covered faces, a search twice as long from another seed found one lower by over 0.1 eV for 29 (18%), by 1.12 eV at most, and only a higher one for 25. It found one for 1 of the 2 that had none.", "In 14 random cases with no spin in the narrower cells, VASP's r²SCAN+rVV10 gave the saddles' heights over their two ends within 0.008 eV of this program's on average (1.0% of their mean size), and 0.04 eV at worst."], "search": "The learned potential PET-MAD relaxed 72 starts, and then 32 changes to the lowest. Some were set aside, as it broke up (5 starts). Another learned potential relaxed the lowest again. DFT relaxed 5 of the proposed structures.", "reaction": "CO2(g) → CO2*", "its_energy_eV": {"covered": {"rev-vdW-DF2": -0.74, "r²SCAN+rVV10": -0.91, "optB88-vdW": -0.79, "RPBE": 0.23, "range": "1.14 eV, 171% of their mean size (0.17 eV without RPBE)", "signs": "differ, but only by RPBE's"}, "clean": {"rev-vdW-DF2": -0.7, "r²SCAN+rVV10": -0.89, "optB88-vdW": -0.74, "RPBE": 0.19}}, "rise_from_the_clean_face_eV": {"rev-vdW-DF2": -0.04, "r²SCAN+rVV10": -0.03, "optB88-vdW": -0.05, "RPBE": 0.04, "range": "0.09 eV, of values near zero (0.02 eV without RPBE)", "signs": "differ, but only by RPBE's"}, "in_rev-vdW-DF2": {"bonded": "O to 1 Al (×2); C to 2 Al and 1 Ni", "bonded_on_the_clean_face": "O to 1 Al (×2); C to 2 Al and 1 Ni", "bonds_to_the_slab_Å": {"O1–Al(s)": [1.92], "C2–Ni(s)": [1.92], "C2–Al(s)": [2.39, 2.41], "O3–Al(s)": [1.91]}, "own_bonds_Å": {"O1–C2": 1.3, "C2–O3": 1.31}, "bader_charge_e": -1.44, "bader_charges_e": {"O1": -1.26, "C2": 1.08, "O3": -1.26}, "work_function_eV": {"the_layer_alone": 5.25, "with_it": 5.53}, "to_the_nearest_spectators_Å": ["O3–C(l) 3.28", "O3–C(l) 3.36", "C2–C(l) 3.91"], "structure_Å": "O1 0.00 0.00 1.85; C2 -0.70 0.92 1.26; O3 -1.86 1.31 1.75; Al(s) 0.93 -0.54 0.26; Al(s) -2.53 1.90 0.06; Ni(s) -0.01 1.80 -0.30; C(l) -5.11 1.76 1.73; C(l) -3.23 4.37 1.74; C(l) 1.70 3.97 1.75"}, "run_times": ["a search for a fragment's layers with the learned potential PET-MAD (104 atoms): 2,151 s on 16 vCPUs (AMD EPYC).", "anneals by molecular dynamics, and relaxations with a learned potential, and not DFT (72 atoms): 95 s on one shared H100.", "relaxations with a learned potential, and not DFT, 2 runs (72 to 75 atoms): 1 s each on one shared H100.", "rev-vdW-DF2 relaxation of a slab in our DFT code, 10 runs (72 to 75 atoms): 40 to 188 s each on 16 vCPUs (AMD EPYC, Intel Xeon).", "rev-vdW-DF2 single point on a slab in our DFT code, with a search for lower electronic states, 3 runs (72 to 75 atoms): 16 to 231 s each on 16 vCPUs (AMD EPYC).", "a search for a fragment's poses with the learned potential PET-MAD (67 atoms): 356 s on 16 vCPUs (AMD EPYC).", "a search for a fragment's poses among spectators with the learned potential PET-MAD (75 atoms): 168 s on 16 vCPUs (AMD EPYC).", "r²SCAN+rVV10 single point on a slab in our DFT code, with a search for lower electronic states, 2 runs (72 to 75 atoms): 88 to 109 s each on 16 vCPUs (AMD EPYC).", "optB88-vdW single point on a slab in our DFT code, with a search for lower electronic states, 2 runs (72 to 75 atoms): 29 to 37 s each on 16 vCPUs (AMD EPYC).", "RPBE single point on a slab in our DFT code, with a search for lower electronic states, 2 runs (72 to 75 atoms): 15 to 88 s each on 16 vCPUs (AMD EPYC, Intel Xeon).", "rev-vdW-DF2 force constants of an adsorbate by finite differences in our DFT code (75 atoms): 310 s on 16 vCPUs (Intel Xeon)."]}